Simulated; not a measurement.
{"formula": "Fe(SeO3)2", "space_group": "P2_1/c", "property": "electric field gradients and quadrupole couplings", "method": {"name": "r²SCAN+U (U = 2.5 eV on Fe)", "program": "dft", "known_error": "In our tests on 74 crystals, none a known magnet or with a U, 83 quadrupole couplings lay typically 10% from the measured ones, but small ones can be far off, and in four salts with nearly degenerate d orbitals Fe's Mössbauer splittings were mostly 1.6 to 3 times too large."}, "notes": ["The gradients are for atoms at rest. Vzz is the tensor's principal value of largest size. A coupling is the size of eQVzz/h, for the isotope's tabulated quadrupole moment Q (Stone, IAEA, INDC(NDS)-0833, 2021). A site's number counts its element's sites in the structure's order.", "The gradients are those of the magnetic state, whose order, uneven filling of the orbitals or slight distortion can give a site a gradient or an asymmetry that the structure's symmetry forbids. Where it makes a site's atoms differ, the largest is given. An NQR line leaves out the hyperfine field of that order, which would split it.", "The remaining notes are on the crystal's structure and ground state.", "In our tests on oxides, the gap in r²SCAN with a U missed measured ones by 0.5 eV on average, and was about as often too wide as too narrow.", "r²SCAN+U can choose the wrong magnetic order, or give one to a crystal that really has none."], "caution": "Some of these results are doubtful; see the notes after them.", "structure": {"cell": {"a": 5.129, "b": 6.736, "c": 9.28, "beta": 123.83}, "sites": [["Fe", "2a", 0, 0, 0], ["Se", "4e", 0.3167, 0.1722, 0.8079], ["O", "4e", 0.2083, 0.0903, 0.249], ["O", "4e", 0.2821, 0.7156, 0.5789], ["O", "4e", 0.2879, 0.1639, 0.9853]], "relaxed_in": "r²SCAN+U (U = 2.5 eV on Fe)", "starting_structure": "a guess, made by putting other elements into another crystal's structure, and relaxing or resizing it with learned potentials"}, "values": {"sites": {"Fe": {"Vzz_1e21_V_per_m2": 1.04, "asymmetry": 0.09}, "Se": {"Vzz_1e21_V_per_m2": -34.6, "asymmetry": 0.15}, "O1": {"Vzz_1e21_V_per_m2": 14.1, "asymmetry": 0.21, "Vzz_axis": "towards a neighbouring Se", "isotope": "17O", "quadrupole_coupling_size_MHz": 8.74, "highest_NQR_line_MHz": 2.6}, "O2": {"Vzz_1e21_V_per_m2": 12.8, "asymmetry": 0.87, "Vzz_axis": "at 16° to its shortest bond (to Se)", "isotope": "17O", "quadrupole_coupling_size_MHz": 7.94, "highest_NQR_line_MHz": 2.15}, "O3": {"Vzz_1e21_V_per_m2": 13.3, "asymmetry": 0.64, "Vzz_axis": "towards a neighbouring Se", "isotope": "17O", "quadrupole_coupling_size_MHz": 8.22, "highest_NQR_line_MHz": 2.31}}}, "ground_state": {"method": "r²SCAN+U", "program": "dft", "energy_above_hull_meV_per_atom": 85, "magnetic_order": "ferromagnetic"}, "notes_on_the_results": {"notes": ["By Löwdin's projections, O1's p orbital along the axis of Vzz holds 1.40 electrons, and the two across it 1.78 each on average; O2's p orbital along the axis of Vzz holds 1.40 electrons, and the two across it 1.74 each on average; O3's p orbital along the axis of Vzz holds 1.41 electrons, and the two across it 1.76 each on average. These counts move charge from anions to cations, so they compare only between sites with like neighbours, and to about 0.03 electron. In our tests such counts followed large changes of a gradient, but not always those of about 10%.", "Where the asymmetry is near 1, Vzz's sign and axis say little.", "The remaining notes are on the crystal's structure and ground state.", "The gap depends on the magnetic order: on the k-points of the final runs in r²SCAN+U, an order with opposed spins at +3.5 meV per Fe has a gap about 0.4 eV wider than the given order's.", "The electrons with a U may settle in several states, and this is the lowest that a search found in this cell."]}, "run_times": {"this_property": ["r²SCAN+U single point with electric field gradients (18 atoms, 192 k-points, spin-polarised): 42 s on 16 vCPUs (AMD EPYC).", "r²SCAN+U single point (18 atoms, 192 k-points, spin-polarised): 47 s on 16 vCPUs (AMD EPYC).", "Together these used 24 vCPU-minutes."]}}